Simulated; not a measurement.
{"formula": "LaRhTiO6", "space_group": "C2", "property": "magnetic ground state among collinear orders", "method": {"name": "r²SCAN", "program": "dft", "known_error": "On insulators without a U in our tests, it told rightly whether a magnet has a net moment or is an antiferromagnet in 124 of 135, missed measured ordered moments by 0.4 μB on average, and gave an order to 9 of 22 that really have none. Its competing phases and elements may have used any of our builds. Put on one zero, their energies agreed within 0.13 meV per atom in nine of ten, but about one magnetic run in fifty ended in another state."}, "notes": ["The moments are spins alone, and a site's is that within a sphere whose radius is about 0.4 of its atom's shortest bond. That holds only a third to three quarters of a 4d or 5d ion's spin.", "A label such as O6 counts that element's sites, in the structure's order."], "caution": "Some of these results are doubtful; see the notes after them.", "structure": {"cell": {"a": 11.25, "b": 8.708, "c": 5.234, "beta": 114.89}, "sites": [["La", "2a", 0, 0, 0], ["La", "2b", 0, 0.4039, 0.5], ["Rh", "4c", 0.2465, 0.7822, 0.7167], ["Ti", "4c", 0.2255, 0.6261, 0.1942], ["O", "4c", 0.1379, 0.2376, 0.8919], ["O", "4c", 0.143, 0.157, 0.3978], ["O", "4c", 0.1429, 0.462, 0.2809], ["O", "4c", 0.1442, 0.7879, 0.2871], ["O", "4c", 0.1448, 0.6166, 0.7904], ["O", "4c", 0.1483, 0.9359, 0.7801]], "relaxed_in": "r²SCAN", "starting_structure": "a calculated one from the Alexandria database"}, "values": {"magnetic_order": "ferromagnetic", "kind_of_order_is_decided_in_this_method": false, "net_moment_μB_per_formula_unit": 2.0, "magnetisation_T": 0.2, "site_moments_μB": {"Rh": 0.85, "O6": 0.34, "O2": 0.2, "O5": 0.1, "O1": 0.07, "O4": 0.05}, "list_of_orders_from_another_structure_or_filling": [{"order": "spins opposed in none of the Rh–Rh pairs at 5.14 Å and all at 5.21 Å", "energy_meV_per_magnetic_atom": -9.8}, {"order": "parallel spins", "energy_meV_per_magnetic_atom": 0}, {"order": "spins opposed in 1/3 of the Rh–Rh pairs at 5.14 Å and all at 5.21 Å", "energy_meV_per_magnetic_atom": 24}, {"order": "spins opposed in 2/3 of the Rh–Rh pairs at 5.14 Å and half at 5.21 Å", "energy_meV_per_magnetic_atom": 43}]}, "ground_state": {"method": "r²SCAN", "program": "dft", "energy_above_hull_meV_per_atom": 92}, "notes_on_the_results": {"notes": ["By their coarse meshes of k-points, the list's energies can be several meV off.", "The runs in the list of orders had another structure, spin state or filling of the orbitals than the ground state, so their energies don't measure the coupling of its spins.", "The crystal's relaxation began in space group P312 with 9 atoms in the primitive cell, and didn't keep that symmetry.", "The magnetic order is undecided, since an order that lay near or below parallel spins in rougher runs has no final run on this structure. The values are for the lowest that has one.", "This is the lowest state found from 15 collinear starts. The list's distances and energies, per Rh, are from rougher runs with fewer k-points, on the structure to which parallel spins first relaxed. With the two compared states relaxed and with the full k-points, the best other state (spins opposed in 2/3 of the pairs at 5.14 Å and half at 5.21 Å) lies 4.9 meV per Rh higher. The list leaves out further states, from +45 up. In the list, the states at 0, +24 and +43 are metals.", "Parallel spins gain 179 meV per Rh on leaving the crystal's symmetry, under which the electrons share a degenerate level's orbitals equally. That comes from filling some of those orbitals rather than others, together with the distortion, and mostly from the filling if the atoms hardly move.", "Another order, which lay 9.8 meV per Rh below parallel spins in the rougher runs, has no final run on this state's structure. So their lead may be smaller.", "Without a U, the gap in r²SCAN of a compound with moments on an open d shell can be several times too narrow.", "The ground state leaves out spin–orbit coupling, which is strong on Rh, and can change or remove the moments, and with them the order and any gap."]}}